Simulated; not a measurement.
{"formula": "BaCu2O2", "space_group": "I4_1/amd", "property": "point defect", "of": {"defect": "O vacancy"}, "method": {"name": "r²SCAN supercell at one k-point, searched from several starting structures in PBEsol, corrected for its size, and set against HSE06's band edges", "program": "VASP 6.6.1, with our DFT code for the band edges and the permittivity, and pydefect 0.10.1 for the correction", "known_error": "Seven anion vacancies' levels were 0.6 eV from measured ones on average; formation energies were 0.5 eV off for Schottky and Frenkel pairs, nearly all in halides, and a like calculation of neutral oxygen vacancies was 0.8 eV off."}, "notes": ["Charges from +2 to 0 were calculated, in a supercell of 50 atoms whose images lie 10.0 Å apart. There, at one mean-value k-point, away from Γ, VASP relaxed seven defect structures with PBEsol, and then, with r²SCAN, the best at each charge that the defect held. A relaxation stops, often at its first step in the second functional, once it is predicted to gain under 4 meV more in the first or 8 meV in the second, and that gain is counted. One that runs out of steps may have up to 50 meV left. The size correction (after Kumagai and Oba) uses a static permittivity of 11.0 to 16.5 by axis.", "O₂ is taken as no richer than at 1000 K and 1 bar, and all else is at 0 K.", "The remaining notes are on the crystal's structure and ground state.", "r²SCAN puts Cu's and Ag's filled d levels too high, so such a compound's gap is typically 0.8 to 1.5 eV too narrow, and can close."], "caution": "Some of these results are doubtful; see the notes after them.", "structure": {"origin_choice": 2, "cell": {"a": 5.729, "c": 10.033}, "sites": [["Ba", "4a", 0, 0.75, 0.125], ["Cu", "8d", 0, 0, 0.5], ["O", "8e", 0, 0.25, 0.1372]], "relaxed_in": "r²SCAN", "starting_structure": "a measured one from the Crystallography Open Database"}, "values": {"host_band_gap_eV": 2.58, "stable_charges": [1, 0], "further_charges_may_be_stable": true, "transition_levels": [{"charges": "+1/0", "above_valence_band_eV": 0.9, "below_conduction_band_eV": 1.69}], "formation_energy_with_fermi_level_at_valence_band_top_eV": {"+1": 1.42, "0": 2.32}, "formation_energy_with_fermi_level_in_mid_gap_eV": 2.32, "growth_for_these_energies": {"favours_the_defect": "most", "chemical_potentials_from_elements_at_0_K_eV": {"O": -1.82}, "in_equilibrium_with": ["elemental Cu", "solid Ba₂CuO₃ from the Materials Project"]}, "opposite_growth": {"chemical_potentials_from_elements_at_0_K_eV": {"O": -1.52}, "in_equilibrium_with": ["solid BaCuO₂ from the Materials Project", "solid CuO from the Materials Project"], "adds_to_formation_energy_eV": 0.3}, "unpaired_electrons": {"+1": 1, "0": 0}, "capture_of_a_carrier": {"charge_before": 1, "captures": "electron", "zero_phonon_line_eV": 1.69, "relaxation_energy_eV": 0.42, "mean_phonon_energy_meV": 27, "huang_rhys_factor": 15.5, "classical_barrier_to_nonradiative_capture_eV": 0.97, "emission_peak_if_radiative_eV": 1.27, "emission_width_at_300_K_eV": 0.36}}, "ground_state": {"method": "r²SCAN", "program": "our DFT code", "energy_above_hull_meV_per_atom": 0, "magnetic_order": "none"}, "notes_on_the_results": {"notes": ["Aligned by the mean electrostatic potential, HSE06's valence-band top lies 0.84 eV below r²SCAN's, and its conduction-band bottom 0.18 eV above r²SCAN's, whose gap is 1.56 eV with the supercell's settings. Unless it is said below, a deep level stays put while those edges move, so its depth changes by that edge's shift.", "At a charge of +1, with one unpaired electron and 55% of the atoms' spin on four Cu, its 2 nearest Cu (at first 1.83 Å away) move about 0.25 Å outwards. At a charge of 0, its 2 nearest Cu (at first 1.83 Å away) move about 0.05 Å outwards.", "At a charge of +1 the defect can capture an electron from the conduction-band bottom, which frees 1.69 eV. The atoms then move, by 3.7 amu^½ Å in mass-weighted distance, and give 0.42 eV to phonons, so the emission peaks at 1.27 eV. Of that relaxation, 0.21 eV is the correction for the cell's size, mostly for the ions' polarisation beyond it. The motion and its forces are only those within the cell. By the forces that set off that motion, the phonons' mean energy is 27 meV, and so the Huang–Rhys factor is 16. That makes the band 0.25 eV wide at half its height in the cold, and 0.36 eV at 300 K. The two states' parabolas cross 0.97 eV up, which is the classical barrier to capture without light. Any error in HSE06's gap passes into these energies. Stiff modes rule the phonons' mean energy, so the Huang–Rhys factor is a lower bound. In our tests in GaN, this method's emission peaks were 0.15 to 0.9 eV too low.", "No run was made at a negative charge, since the search stops where PBEsol shows no level of the defect's own for more electrons, so such a state isn't ruled out.", "These numbers aren't settled, and are only for information. With the Fermi level at the valence-band top, the formation energy came out at 2.69 eV at a charge of +2.", "HSE06 often makes so wide a gap too narrow, by a few tenths of an eV or, in the widest, by over 2 eV, so levels may lie further from one edge or both than is given, and one just inside the true gap may be missed. The edges' error also passes into the formation energies of charged states, and of those with a shallow or localised carrier."]}, "run_times": {"this_property": ["Our DFT code, r²SCAN single point (10 atoms, 75 k-points): 9 s on 4 vCPUs (Intel Xeon Platinum 8259CL).", "Our DFT code, HSE06 single point (10 atoms, 75 k-points): 19 s on 16 vCPUs (AMD EPYC).", "Our DFT code, r²SCAN single point with band energies (10 atoms, 5×5×5 k-mesh, bands at 4 k-points): 8 s on 4 vCPUs (AMD EPYC).", "Our DFT code, r²SCAN DFPT Γ-point phonons, permittivity and Born charges with their ground state (10 atoms, 5×5×5 k-mesh, 5×5×5 k-mesh for the density and further k-points of its own for the field's response): 31 s on 16 vCPUs (AMD EPYC).", "pydefect, finite-size charge corrections, 7 runs: 2 s each on 4 vCPUs (AMD EPYC), summing to 14 s.", "Its runs, timed or not, include those on the perfect crystal, and any on an element, but not those behind its hull of competing phases."]}}